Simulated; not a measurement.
{"formula": "Hf9Mo4Co", "space_group": "P6_3/mmc", "property": "orbital make-up of the electronic states", "method": {"name": "r²SCAN, with Löwdin's projections of the states", "program": "our DFT code", "known_error": "In our tests on 61 crystals, our DFT code and VASP agreed within 0.05 eV on a centre and 1 point on a share nine times in ten, but another choice of orbitals often changes a share by 10 to 60% of itself, and typically moves a centre by 0.1 eV, or by 0.3 for an early metal's d and 0.7 for a metal's p."}, "notes": ["Our DFT code projects the states on free atoms' orbitals, made orthogonal by Löwdin's method, and our own script averages over energy, so counts and shares are approximate.", "A shell's centre is the mean energy of the middle 80% of its filled states, over all its element's atoms, and its marks are the means around their 10% and 90% points. Its count includes its share of the bonds, so a formally empty shell has one too.", "Energies are from the Fermi level, and states are counted down to −12 eV, or −17 for Hf 5d and Mo 4d. A shell may have gaps between its marks, so its centre is a mean and needn't be a level. Weight in a distant band can pull a mark far out, and the centre too.", "Densities of states are of both spins, and are converged to about 5%, except beside narrow peaks and in dips. Those at the Fermi level are averaged over about 0.1 eV, so beside a steep edge they take in its tail.", "The rest of the states lies in shells that aren't named, such as most elements' outer s, or in no orbital, as between the atoms. Most metals' empty p shells aren't projected on, so their neighbours' counts and shares take in part of that weight.", "These states are calculated without spin–orbit coupling, which would split Hf 5d."], "structure": {"cell": {"a": 8.665, "c": 8.383}, "sites": [["Hf", "6h", 0.5421, 0.0842, 0.25], ["Hf", "12k", 0.202, 0.404, 0.0592], ["Mo", "2a", 0, 0, 0], ["Mo", "6h", 0.8888, 0.7776, 0.25], ["Co", "2c", "1/3", "2/3", 0.25]], "relaxed_in": "r²SCAN", "starting_structure": "a calculated one from the Materials Project"}, "values": {"filled_shells": {"Hf 5d": {"electrons_per_atom": 3.0, "centre_eV": -1.7, "lower_mark_eV": -3.6, "upper_mark_eV": -0.4}, "Mo 4d": {"electrons_per_atom": 5.3, "centre_eV": -2.03, "lower_mark_eV": -3.8, "upper_mark_eV": -0.5}, "Co 3d": {"electrons_per_atom": 7.9, "centre_eV": -1.98, "lower_mark_eV": -2.9, "upper_mark_eV": -0.7}}, "states_at_the_fermi_level_per_eV_per_atom": 0.87, "mean_states_per_eV_per_atom_in_ranges_from_the_fermi_level": {"−1.5 to 0 eV": 1.19, "−0.3 to 0 eV": 1.02, "0 to 0.3 eV": 0.75, "0 to 1.5 eV": 0.78}, "shares_at_the_fermi_level_percent": {"Hf 5d": 51, "Mo 4d": 26, "Co 3d": 5, "the rest": 18}, "states_at_the_fermi_level_per_eV_per_atom_of_its_element": {"Hf 5d": 0.69, "Mo 4d": 0.8, "Co 3d": 0.58}}, "ground_state": {"method": "r²SCAN", "program": "our DFT code", "energy_above_hull_meV_per_atom": 0, "magnetic_order": "none"}, "notes_on_the_results": {"notes": ["Within 1.5 eV of the Fermi level the density of states, per eV and atom and averaged over about 0.1 eV, is highest (1.43) at −1.40 eV. It stays above half of that from −2.53 to +0.18 eV, which reaches beyond those 1.5 eV. Within 1.5 eV of the Fermi level it is lowest (0.44) at +0.35 eV."]}, "run_times": {"this_property": ["Our DFT code, r²SCAN single point with density of states (28 atoms, 5×5×5 k-mesh, 648-point k-mesh for the density of states): 1.9 min on 16 vCPUs (AMD EPYC)."]}}